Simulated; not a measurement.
{"step": "C2H6* → C2H5* + H*", "face": "NiSi₂(111)", "about": "Part of a network of reactions for the thermal atomic layer deposition of NiSi2 on itself. The slab was cut from the crystal at rev-vdW-DF2's lattice (a = 5.437 Å), and is 10.9 Å thick, with its lowest 50% of atoms held and Si outermost. In rev-vdW-DF2 it had the lowest surface energy of 18 endings of 9 low-index faces that aren't polar, each in its smallest cell, at chemical potentials midway between those of the film's equilibria with its two neighbouring solids. In rev-vdW-DF2's tests of this slab with Cl, CO and an adatom, a finer k-mesh than the energies' moved an energy of adsorption by up to 0.02 eV (2.5%), a wider cell (where the site was the same) by 0.009 eV (1.1%), and more held layers by 0.01 eV (1.2%), where the percentages are of those energies' mean size.", "method": "Plane-wave PAW DFT in our DFT code. rev-vdW-DF2 made the structures and vibrations, from starts that learned potentials proposed, and r²SCAN+rVV10, optB88-vdW and RPBE are single points on those structures. optB88-vdW is close kin to rev-vdW-DF2, so their agreement shows little, and RPBE has no dispersion, so it binds large fragments too weakly. A star marks what is adsorbed. Each fragment is alone in its cell on a clean face, where a film that grows is crowded and rough. Energies are electronic, with no zero-point energy unless they say so. The slab is Ni36Si72, with its lowest 54 atoms held, in a cell of 1.15 nm² by 27.5 Å, with a dipole correction. Its k-mesh is 2×2 shifted for structures and 3×3 shifted for energies, which are extrapolated from a Gaussian smearing of 0.2 eV. Each energy had a search for lower electronic states. rev-vdW-DF2's also tested for a magnet, and the other methods have spin only where it found one. Wavenumbers are with the slab held still, so by the reduced mass the stretch of a bond to one of its atoms is too low, by up to about half where that atom is much the lighter. Reactants and products are each at their lowest found, and apart, from runs that aren't among those timed here. Free molecules and solids were relaxed in rev-vdW-DF2 too, in cells and meshes of their own, and each method has one cutoff for them and the slab. Atoms count as bonded within 1.22 times the sum of their covalent radii plus 0.1 Å, and hollows of different stacking aren't told apart.", "search": "The learned potential PET-MAD began 18 scans and 40 guesses with the bonds half made, and refined the lowest, which it also tried at 24 other places. Another learned potential climbed from 32 copies of the lowest tops. DFT tried 3 of the lowest paths, and a lower one may exist. Moves between sites and conformers are taken to be faster than the step. One calculator jumped between all these structures, which is the likely cause of any warning on its trajectory's energy.", "known_errors": ["Against 15 barriers of small molecules on Ru, Rh, Ir and NiAl, derived from measurements (three are those of functionals that match molecular beams, one of them RPBE), the mean absolute error was 0.41 eV (46% of the mean size) in rev-vdW-DF2, 0.50 (55%) in r²SCAN+rVV10, 0.35 (39%) in optB88-vdW and 0.16 (18%) in RPBE. On average rev-vdW-DF2 put the 7 from the gas 0.56 eV (77%) too low, the 5 splittings on the surface 0.29 eV (31%) too low and the 3 recombinations 0.28 eV (22%) too high. In rev-vdW-DF2, 29 differences between them of over 0.2 eV (0.87 on average) were 58% off, and 86% had the right sign. So rev-vdW-DF2 missed our pass mark (0.2 eV and 25%, with differences under 50% off and 85% right in sign). RPBE met it. Trends between faces are barely tested. No measured case had a halogen, a precursor or a large ligand, or was on Mo or a silicide.", "A random 162 steps were searched again on PET-MAD alone, about three times as hard and from another seed. In rev-vdW-DF2 its top was over 0.1 eV lower (about 14% of a typical barrier) in 24, and that much higher in 11. Only 10 of the lower ones were converged saddles that lead to the products, and those were at most 0.5 eV lower.", "As a test of the program alone, VASP made r²SCAN+rVV10 single points on the same structures for 1099 steps of smaller fragments without spin. Its barriers differed from our DFT code's by a mean 0.004 eV (0.6% of their mean size), and by at most 0.03."], "outcome": "The top is a saddle that was converged on DFT's forces, with a negative curvature along its mode. DFT relaxations from its two sides gave the structures before and after it. Those could stop at 0.05 eV/Å, so either may be a shelf and no true minimum.", "top_above_the_reactants_eV": {"rev-vdW-DF2": 1.51, "r²SCAN+rVV10": 1.48, "optB88-vdW": 1.61, "RPBE": 1.79, "range": "0.31 eV, 19% of their mean size (0.13 eV without RPBE)"}, "top_above_the_free_molecule_eV": {"rev-vdW-DF2": 1.31, "r²SCAN+rVV10": 1.27, "optB88-vdW": 1.35, "RPBE": 1.9, "range": "0.63 eV, 43% of their mean size (0.08 eV without RPBE)", "signs": "agree"}, "reaction_energy_eV": {"rev-vdW-DF2": -0.42, "r²SCAN+rVV10": -0.65, "optB88-vdW": -0.43, "RPBE": -0.17, "range": "0.48 eV, 115% of their mean size (0.23 eV without RPBE)", "signs": "agree"}, "rates": {"about": "By transition-state theory, at kT/h over the highest in free energy of the top and the two sides, with no tunnelling, diffusion or count of equivalent paths. Where two fragments meet, a constant is per site, and is to be multiplied by both coverages. The adsorbate's atoms vibrate harmonically on a rigid slab, with imaginary modes and those under 50 cm⁻¹ raised to that, which understates the entropy of what is loosely bound.", "°C": [200, 300, 400], "forward": {"rev-vdW-DF2_zero_point_change_to_the_top_eV": -0.15, "rev-vdW-DF2_prefactor_over_the_top_at_300_°C_per_s": "1.1e+11", "log10_rate_constant_per_s": {"rev-vdW-DF2": [-3.5, -1.0, 0.8], "r²SCAN+rVV10": [-3.1, -0.7, 1.1], "optB88-vdW": [-4.6, -1.8, 0.1], "RPBE": [-6.4, -3.4, -1.2], "range": [3.3, 2.7, 2.3], "range_without_RPBE": [1.5, 1.1, 1.0]}}, "backward": {"rev-vdW-DF2_zero_point_change_to_the_top_eV": -0.06, "rev-vdW-DF2_prefactor_over_the_top_at_300_°C_per_s": "1.2e+13", "log10_rate_constant_per_s": {"rev-vdW-DF2": [-7.0, -3.5, -1.0], "r²SCAN+rVV10": [-9.1, -5.2, -2.4], "optB88-vdW": [-8.1, -4.3, -1.7], "RPBE": [-7.2, -3.6, -1.1], "range": [2.1, 1.7, 1.4], "range_without_RPBE": [2.1, 1.7, 1.4]}}, "from_the_gas": {"about": "Of an ideal gas that is trapped at every collision, and then either leaves or takes this step, on 15 sites a nm².", "collisions_per_site_and_s_at_10_Pa": [15000.0, 13000.0, 12000.0], "log10_chance_per_collision": {"rev-vdW-DF2": [-15.6, -13.3, -11.6], "r²SCAN+rVV10": [-15.2, -12.9, -11.3], "optB88-vdW": [-16.1, -13.6, -11.9], "RPBE": [-21.9, -18.5, -16.0], "range": [6.7, 5.6, 4.7], "range_without_RPBE": [0.9, 0.7, 0.6]}}}, "in_rev-vdW-DF2": {"apart": {"C2H6*": "no bond to the slab", "C2H5*": "C to 1 Si", "H*": "H to 1 Si"}, "along_the_path": {"before": {"eV_against_the_top_on_the_structures_mesh": -1.49, "parting_C1–H2_Å": 1.1, "bonded": "no bond to the slab"}, "top": {"eV_against_the_top_on_the_structures_mesh": 0.0, "parting_C1–H2_Å": 1.47, "bonded": "C to 1 Si; H to 1 Si"}, "after": {"eV_against_the_top_on_the_structures_mesh": -1.17, "parting_C1–H2_Å": 2.44, "bonded": "C to 1 Si; H to 1 Ni and 1 Si"}}, "at_the_top": {"bonds_to_the_slab_Å": {"C1–Si(s)": [2.19], "H2–Si(s)": [1.66]}, "own_bonds_Å": {"C1–H3": 1.1, "C1–H4": 1.1, "C1–C5": 1.52, "C5–H6": 1.1, "C5–H7": 1.1, "C5–H8": 1.1}, "bader_charge_e": -0.32, "bader_charges_e": {"C1": -0.34, "H2": -0.14, "H3": 0.06, "H4": 0.04, "C5": 0.03, "H6": 0.01, "H7": 0.01, "H8": 0.02}, "work_function_eV": {"clean": 4.74, "with_it": 4.24}, "largest_move_of_a_slab_atom_Å": 0.08, "wavenumbers_cm-1": "1253i 67 86 120 189 224 339 673 713 915 961 1029 1125 1193 1361 1367 1432 1435 1572 2920 2928 2967 2991 3004", "structure_Å": "C1 0.00 0.00 2.11; H2 0.02 -0.91 0.95; H3 -0.15 1.09 2.23; H4 -0.94 -0.48 2.42; C5 1.24 -0.50 2.83; H6 2.13 0.06 2.51; H7 1.41 -1.57 2.65; H8 1.12 -0.36 3.92; Si(s) 0.12 0.43 -0.04"}}, "notes": ["In RPBE the reactant lies above the free molecule at this structure, so that method's rates here mean little.", "No barrier was sought between the gas and its adsorbed state."], "run_times": ["a search for a fragment's poses with the learned potential PET-MAD (116 atoms): 262 s on 16 vCPUs (AMD EPYC).", "a search for a step's saddles with the learned potential PET-MAD (116 atoms): 2,206 s on 16 vCPUs (AMD EPYC).", "rev-vdW-DF2 search for a saddle and its ends in our DFT code, with the learned potential PET-MAD choosing the steps, 2 runs (116 atoms): 440 to 1,054 s each on 16 vCPUs (AMD EPYC).", "rev-vdW-DF2 relaxation of a slab in our DFT code (108 atoms): 33 s on 16 vCPUs (AMD EPYC).", "rev-vdW-DF2 single point on a slab in our DFT code, with a search for lower electronic states, 3 runs (108 to 116 atoms): 26 to 334 s each on 16 vCPUs (AMD EPYC).", "r²SCAN+rVV10 single point on a slab in our DFT code, with a search for lower electronic states, 2 runs (108 to 116 atoms): 128 to 194 s each on 16 vCPUs (AMD EPYC).", "optB88-vdW single point on a slab in our DFT code, with a search for lower electronic states, 2 runs (108 to 116 atoms): 47 to 71 s each on 16 vCPUs (AMD EPYC).", "RPBE single point on a slab in our DFT code, with a search for lower electronic states, 2 runs (108 to 116 atoms): 45 to 61 s each on 16 vCPUs (AMD EPYC).", "searches for saddles and their ends with a learned potential, and not DFT (116 atoms): 21 s on one shared H100.", "rev-vdW-DF2 force constants of an adsorbate by finite differences in our DFT code, 2 runs (116 atoms): 547 to 644 s each on 16 vCPUs (AMD EPYC)."]}